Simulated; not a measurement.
{"formula": "La2Te3", "space_group": "R-3c", "property": "electric field gradients and quadrupole couplings", "method": {"name": "r²SCAN+rVV10", "program": "dft", "known_error": "In our tests on 74 crystals, 83 quadrupole couplings of various elements lay typically 10% from the measured ones, and within 25% four times in five, though small ones can be far off."}, "notes": ["The gradients are for atoms at rest. Vzz is the tensor's principal value of largest size. A coupling is the size of eQVzz/h, for the isotope's tabulated quadrupole moment Q (Stone, IAEA, INDC(NDS)-0833, 2021).", "Spin–orbit coupling is left out, which can move the gradients at and beside Te. In our tests it moved some heavy elements' by next to nothing, and Bi's in Bi₂Se₃ by over half.", "The remaining notes are on the crystal's structure and ground state.", "The gap in r²SCAN+rVV10 is typically 20 to 30% too narrow, by our tests.", "With spin–orbit coupling a gap in r²SCAN+rVV10 is usually too narrow, so it needn't be nearer the real one than the gap without."], "caution": "The crystal's structure or ground state is in some doubt; see the notes after the results.", "values": {"sites": {"La": {"Vzz_1e21_V_per_m2": 0.94, "asymmetry": 0.0, "Vzz_axis": "along c", "isotope": "139La", "quadrupole_coupling_size_MHz": 4.7, "highest_NQR_line_MHz": 1.01}, "Te": {"Vzz_1e21_V_per_m2": -5.32, "asymmetry": 0.03}}}, "structure": {"cell": {"a": 8.118, "c": 21.556}, "sites": [["La", "12c", 0, 0, 0.1504], ["Te", "18e", 0.3014, 0, 0.25]], "relaxed_in": "r²SCAN+rVV10", "starting_structure": "a calculated one from the Alexandria database"}, "ground_state": {"method": "r²SCAN+rVV10", "program": "dft", "energy_above_hull_meV_per_atom": 130, "magnetic_order": "none"}, "notes_on_the_results": {"notes": ["The remaining notes are on the crystal's structure and ground state.", "The crystal lies 130 meV per atom above another structure of this formula, one built by analogy with a form of Ce₂Te₃, in space group Pnma."]}, "run_times": {"this_property": ["r²SCAN+rVV10 single point with electric field gradients (10 atoms, 100 k-points): 29 s on 4 vCPUs (Intel Xeon)."]}}